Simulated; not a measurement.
{"formula": "SrSiO3", "space_group": "Pna2_1", "property": "Bader charges", "method": {"name": "r²SCAN, with Bader's analysis of the density", "program": "our DFT code", "known_error": "In our tests on over 100 crystals, our DFT code's and VASP's mean charges of an element differed by 0.01 e in the median, and by about 0.3 e at most, in perchlorates, where our DFT code's match a calculation with all the electrons."}, "notes": ["Sites are numbered by element in the order of the structure's list, and are given only where an element's atoms differ by 0.05 e or more.", "A Bader charge is not an oxidation state: in a salt it's usually smaller, and in an alloy it also counts how the atoms share the space.", "Our own script averages the atoms' charges, and gives any maximum of the density on a bond between two like atoms of a non-metal or metalloid to those atoms.", "The remaining notes are on the crystal's structure and ground state.", "The gap in r²SCAN is typically 20 to 30% too narrow, by our tests."], "caution": "The crystal's structure or ground state is in some doubt; see the notes after the results.", "values": {"mean_charges_e": {"Sr": 1.67, "Si": 3.31, "O": -1.66}, "charges_of_unlike_sites_e": {"O1": -1.7, "O2": -1.64, "O3": -1.64}, "mean_basin_volumes_Å3": {"Sr": 18.7, "Si": 2.8, "O": 19.3}}, "structure": {"cell": {"a": 6.445, "b": 11.327, "c": 4.688}, "sites": [["Sr", "4a", 0.0908, 0.1326, 0], ["Si", "4a", 0.1404, 0.4682, 0.0655], ["O", "4a", 0.0793, 0.5028, 0.3993], ["O", "4a", 0.1659, 0.0527, 0.4878], ["O", "4a", 0.2066, 0.3327, 0.037]], "relaxed_in": "r²SCAN", "starting_structure": "a calculated one from the Alexandria database"}, "ground_state": {"method": "r²SCAN", "program": "our DFT code", "energy_above_hull_meV_per_atom": 75, "magnetic_order": "none"}, "notes_on_the_results": {"notes": ["The basins leave out 7% of the cell, where the density is under 0.001 electrons per bohr³.", "The remaining notes are on the crystal's structure and ground state.", "The crystal lies 75 meV per atom above another structure of this formula, a measured one (COD 2006166) in space group C2/c."]}, "run_times": {"this_property": ["Our DFT code, r²SCAN single point with Bader charges (20 atoms, 120 k-points): 43 s on 4 vCPUs (AMD EPYC)."]}}